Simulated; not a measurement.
{"formula": "EuCrO4", "space_group": "I4_1/amd", "property": "infrared spectrum", "method": {"name": "PBEsol+U (U = 2.8 eV on Cr and 8.8 eV on Eu), from the harmonic vibrations at Γ and the Born charges", "program": "dft", "known_error": "In our tests of r²SCAN on 200 measured infrared and Raman lines of 41 crystals, half of the frequencies were within 1.6% and nine in ten within 7%, soft ones worst, but no intensity was compared with a measurement; none of those tests was on a magnet or was in PBEsol+U."}, "notes": ["By symmetry, the optical modes are 2A1g + 4B1g + B2g + 5Eg, seen in Raman spectra alone; 3A2u + 4Eu, seen in infrared spectra alone; and A1u + A2g + B1u + 2B2u, seen in neither.", "Only a few kinds of bond are examined in naming a mode's motion, so it may also stretch others.", "The lines are at their harmonic, transverse frequencies. Stability away from Γ wasn't calculated. Intensities are areas, averaged over directions and for a mole of the formula as it's written. A relative one has the largest as 100, and is null where symmetry forbids the line. Brackets give the direction of the field that is absorbed. Only the main shares of the kinetic energy are given.", "HSE06, or a U, can also open a gap in a crystal that is really a metal, and an insulator's response then doesn't apply to it.", "The remaining notes are on the crystal's structure and ground state.", "r²SCAN can make the volume of a compound of divalent Eu 5% too small. It also binds trivalent Eu too weakly, by about 0.6 eV for each Eu atom beyond its usual error, in our test against measurement.", "r²SCAN can give a metal moments that are too large, or that the real one lacks, and can choose the wrong order."], "caution": "Some of these results are doubtful; see the notes after them.", "values": {"infrared_active_lines": 7, "strongest_line_cm-1": 886, "its_intensity_km_per_mol": 1805, "total_intensity_km_per_mol": 3406, "highest_polar_longitudinal_frequency_cm-1": 985, "lines": [{"frequency_cm-1": 57, "symmetry": "B1u", "relative_intensity": null, "raman_active": false, "kinetic_energy": "O 100%", "motion": "turns CrO₄ groups"}, {"frequency_cm-1": 80, "symmetry": "Eg", "relative_intensity": null, "raman_active": true, "kinetic_energy": "Eu 58%, O 24%, Cr 18%"}, {"frequency_cm-1": 93, "symmetry": "B1g", "relative_intensity": null, "raman_active": true, "kinetic_energy": "Eu 81%"}, {"frequency_cm-1": 121, "symmetry": "Eg", "relative_intensity": null, "raman_active": true, "kinetic_energy": "O 49%, Eu 38%"}, {"frequency_cm-1": 124, "symmetry": "Eu (⊥ c)", "relative_intensity": 9, "raman_active": false, "kinetic_energy": "O 41%, Eu 36%, Cr 23%"}, {"frequency_cm-1": 126, "symmetry": "A2g", "relative_intensity": null, "raman_active": false, "kinetic_energy": "O 100%", "motion": "turns CrO₄ groups"}, {"frequency_cm-1": 172, "symmetry": "A2u (∥ c)", "relative_intensity": 14, "raman_active": false, "kinetic_energy": "Eu 43%, O 39%, Cr 19%", "motion": "shifts CrO₄ groups"}, {"frequency_cm-1": 181, "symmetry": "B1g", "relative_intensity": null, "raman_active": true, "kinetic_energy": "O 47%, Cr 35%, Eu 19%", "motion": "shifts CrO₄ groups"}, {"frequency_cm-1": 194, "symmetry": "Eg", "relative_intensity": null, "raman_active": true, "kinetic_energy": "O 77%, Cr 19%", "motion": "turns CrO₄ groups"}, {"frequency_cm-1": 213, "symmetry": "Eu (⊥ c)", "relative_intensity": 2, "raman_active": false, "kinetic_energy": "O 89%", "motion": "turns CrO₄ groups"}, {"frequency_cm-1": 307, "symmetry": "B2g", "relative_intensity": null, "raman_active": true, "kinetic_energy": "O 100%", "motion": "bends CrO₄ groups"}, {"frequency_cm-1": 338, "symmetry": "A1u", "relative_intensity": null, "raman_active": false, "kinetic_energy": "O 100%", "motion": "bends CrO₄ groups"}, {"frequency_cm-1": 347, "symmetry": "Eu (⊥ c)", "relative_intensity": 0, "raman_active": false, "kinetic_energy": "O 79%, Cr 21%", "motion": "bends CrO₄ groups"}, {"frequency_cm-1": 376, "symmetry": "A1g", "relative_intensity": null, "raman_active": true, "kinetic_energy": "O 100%", "motion": "bends CrO₄ groups"}, {"frequency_cm-1": 376, "symmetry": "Eg", "relative_intensity": null, "raman_active": true, "kinetic_energy": "O 83%, Cr 17%", "motion": "bends CrO₄ groups"}, {"frequency_cm-1": 404, "symmetry": "B2u", "relative_intensity": null, "raman_active": false, "kinetic_energy": "O 100%", "motion": "bends CrO₄ groups"}, {"frequency_cm-1": 427, "symmetry": "A2u (∥ c)", "relative_intensity": 1, "raman_active": false, "kinetic_energy": "O 74%, Cr 26%", "motion": "bends CrO₄ groups"}, {"frequency_cm-1": 448, "symmetry": "B1g", "relative_intensity": null, "raman_active": true, "kinetic_energy": "O 79%, Cr 21%", "motion": "bends CrO₄ groups"}, {"frequency_cm-1": 886, "symmetry": "Eu (⊥ c)", "relative_intensity": 100, "raman_active": false, "kinetic_energy": "O 67%, Cr 33%", "motion": "stretches Cr–O antisymmetrically"}, {"frequency_cm-1": 890, "symmetry": "B2u", "relative_intensity": null, "raman_active": false, "kinetic_energy": "O 100%", "motion": "stretches Cr–O symmetrically"}, {"frequency_cm-1": 895, "symmetry": "A1g", "relative_intensity": null, "raman_active": true, "kinetic_energy": "O 100%", "motion": "stretches Cr–O symmetrically"}, {"frequency_cm-1": 896, "symmetry": "B1g", "relative_intensity": null, "raman_active": true, "kinetic_energy": "O 65%, Cr 35%", "motion": "stretches Cr–O antisymmetrically"}, {"frequency_cm-1": 908, "symmetry": "Eg", "relative_intensity": null, "raman_active": true, "kinetic_energy": "O 67%, Cr 33%", "motion": "stretches Cr–O antisymmetrically"}, {"frequency_cm-1": 909, "symmetry": "A2u (∥ c)", "relative_intensity": 62, "raman_active": false, "kinetic_energy": "O 64%, Cr 36%", "motion": "stretches Cr–O antisymmetrically"}]}, "structure": {"origin_choice": 2, "cell": {"a": 7.328, "c": 6.371}, "sites": [["Eu", "4a", 0, 0.75, 0.125], ["Cr", "4b", 0, 0.25, 0.375], ["O", "16h", 0, 0.071, 0.2138]], "relaxed_in": "r²SCAN", "starting_structure": "a measured one from the Crystallography Open Database"}, "ground_state": {"method": "r²SCAN", "program": "dft", "energy_above_hull_meV_per_atom": 0, "magnetic_order": "ferromagnetic"}, "notes_on_the_results": {"notes": ["Those differ slightly, which adds to the error of any difference between the runs, and can by itself fail a check.", "For one entry of the Born tensor of the site Cr, PBEsol+U, on its own structure, gives 3.69 e and HSE06 gives 7.06 e. So large a difference is rare in our runs, and either calculation's Born charges may be far off, as may any figure that rests on them.", "In r²SCAN the gap is under 0.3 eV, so the crystal was relaxed again in PBEsol+U, with a U of 2.8 eV on Cr and 8.8 eV on Eu. These results are for that crystal, and the structure that is given is the one from which it began. The new cell is 6.1% larger, and its gap on the k-mesh is 1.32 eV.", "The Born charges, as means over directions and each element's atoms, are 2.92 for Eu, 3.17 for Cr and −1.52 for O. A line's dipole needn't follow from the mean Born charges, since their principal values run from −3.13 to −0.51 for O.", "The crystal has no gap in r²SCAN, and a separate run found one of 0.86 eV in HSE06.", "The remaining notes are on the crystal's structure and ground state.", "Its Eu has a moment of about 6 μB, which marks it as trivalent, or nearly so. The real trivalent ion has no moment in its ground state, since its orbital moment, which is left out here, cancels its spin. r²SCAN also puts its one empty majority-spin 4f level at or just above the Fermi level, which closes any real gap or makes it far too narrow.", "The Cr ions lie on a symmetry axis and, by a rough count from the net moment, may have their d level partly filled, and no run started from a Jahn–Teller distortion that alternates from ion to ion. So r²SCAN could have missed a gap that needs such a distortion, or an order of the orbitals or charges.", "r²SCAN puts europium's filled 4f states too high, which often closes a gap, and then makes its magnetic order unreliable. In that functional the crystal's electrons nearly fill whole bands, so the real one may well be a semiconductor."]}, "run_times": {"this_property": ["r²SCAN+U single point, 6 runs (12 atoms, spin-polarised): from 10 s (3×3×3 k-mesh, light settings) to 28 s (4×4×4 k-mesh) on 4 vCPUs (AMD EPYC), summing to 1.8 min.", "r²SCAN+U single point (12 atoms, 8×8×8 k-mesh, spin-polarised): 16 s on 16 vCPUs (AMD EPYC).", "r²SCAN+U search for the lowest filling of the orbitals, 2 runs (12 atoms, 3×3×3 k-mesh, spin-polarised, light settings): 17 to 62 s each on 4 vCPUs (AMD EPYC).", "r²SCAN+U relaxation (12 atoms, 6×6×6 k-mesh, spin-polarised, 5 steps): 19 s on 16 vCPUs (AMD EPYC).", "PBEsol+U single point (12 atoms, 4×4×4 k-mesh, spin-polarised): 12 s on 4 vCPUs (AMD EPYC).", "PBEsol+U relaxation (12 atoms, 5×5×5 k-mesh, spin-polarised, 6 steps): 26 s on 4 vCPUs (AMD EPYC).", "PBEsol+U single point (12 atoms, 6×6×6 k-mesh, spin-polarised): 17 s on 4 vCPUs (AMD EPYC).", "PBEsol+U single point with band energies, 2 runs (12 atoms, 6×6×6 k-mesh, spin-polarised): 21 s (bands at 15 k-points) and 30 s (bands at 60 k-points) on 4 vCPUs (AMD EPYC).", "PBEsol+U DFPT Γ-point phonons, permittivity and Born charges with their ground state (12 atoms, 5×5×5 k-mesh, further k-points of its own for the field's response, spin-polarised): 49 s on 16 vCPUs (AMD EPYC).", "Together these used 42 vCPU-minutes."]}}